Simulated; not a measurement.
{"formula": "Mg2(PO4)Cl", "space_group": "Pna2_1", "property": "effective masses", "method": {"name": "r²SCAN without spin–orbit coupling or phonons, as the bare bands' conductivity masses, averaged over each edge's carriers at 300 K", "program": "The DFT code and BoltzTraP2 26.3.1", "known_error": "We have no test on bands as narrow as its holes', whose masses depend strongly on the functional, and whose real carriers often hop as small polarons, while in our tests the electrons' masses of 12 semiconductors were 8% off HSE06's."}, "notes": ["A carrier's mass is the harmonic mean over directions.", "The distance to the next band is the least at one k-point, among the states within 0.1 eV of the edge.", "Coordinates of k are in the reciprocal axes of the conventional cell.", "The remaining notes are on the crystal's structure and ground state.", "The gap in r²SCAN is typically 20 to 30% too narrow, by our tests."], "values": {"electron_mass_mₑ": 0.44, "electron_masses_by_direction_mₑ": {"along b": 0.43, "along c": 0.43, "along a": 0.45}, "electron_density_of_states_mass_mₑ": 0.43, "effective_density_of_conduction_states_at_300_K_per_cm3": 7.1e+18, "conduction_bottom_at": "Γ", "distance_to_the_next_conduction_band_eV": 1.27, "hole_mass_mₑ": 23, "hole_masses_by_direction_mₑ": {"along b": 20, "along a": 25, "along c": 25}, "hole_density_of_states_mass_mₑ": 23, "effective_density_of_valence_states_at_300_K_per_cm3": 2.8e+21, "valence_top_at": "near k = (0.5, 0.5, 0.27)", "distance_to_the_next_valence_band_eV": 0.0}, "structure": {"cell": {"a": 10.961, "b": 7.913, "c": 4.812}, "sites": [["Mg", "4a", 0.1213, 0.0978, 0], ["Mg", "4a", 0.1276, 0.6644, 0.007], ["P", "4a", 0.167, 0.88, 0.4516], ["O", "4a", 0.0425, 0.8781, 0.2945], ["O", "4a", 0.1521, 0.8808, 0.7679], ["O", "4a", 0.2305, 0.0405, 0.3457], ["O", "4a", 0.2335, 0.7215, 0.3465], ["Cl", "4a", 0.0623, 0.3775, 0.2544]], "relaxed_in": "r²SCAN", "starting_structure": "a calculated one from the Materials Project"}, "ground_state": {"method": "r²SCAN", "program": "dft", "energy_above_hull_meV_per_atom": 3, "magnetic_order": "none"}, "run_times": {"this_property": ["r²SCAN single point with band energies, 6 runs (32 atoms, 45 k-points): from 15 s (bands at 25 k-points) to 88 s (bands at 320 k-points) on 16 vCPUs (AMD EPYC), summing to 4.5 min.", "r²SCAN single point with band energies (32 atoms, 45 k-points, bands at 1 k-point): 27 s on 4 vCPUs (AMD EPYC).", "BoltzTraP2, band interpolation and Boltzmann transport (32 atoms, 9 bands, 357 irreducible k-points): 9 s on 4 vCPUs (AMD EPYC).", "Together these used 74 vCPU-minutes."]}}